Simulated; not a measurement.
{"formula": "ScZrMn17", "space_group": "P1", "property": "magnetic ground state among collinear orders", "method": {"name": "r²SCAN", "program": "dft", "known_error": "On metals of V to Ni other than oxides and halides in our tests, it told rightly whether a magnet has a net moment or is an antiferromagnet in 82 of 96, made strong magnets' net moments 14% too large on average, and gave moments to 13 of 22 that have no magnetic order. Its competing phases and elements may have used any of our builds. Put on one zero, their energies agreed within 0.13 meV per atom in nine of ten, but about one magnetic run in fifty ended in another state."}, "notes": ["The moments are spins alone, and a site's is that within a sphere whose radius is about 0.4 of its atom's shortest bond.", "A label such as Mn9 counts that element's sites, in the structure's order.", "Plain r²SCAN's moments in the antiferromagnetic metals that we tested were about right where the measured ones are large, but 1 to 2 μB too high where those are about 2 μB or less. Plain r²SCAN also gives moments, small or large, to many metals that have no magnetic order.", "r²SCAN's large moments on Mn made several metals' volumes over 5% too large in our tests."], "caution": "Some of these results are doubtful; see the notes after them.", "structure": {"cell": {"a": 6.649, "b": 6.72, "c": 6.742, "alpha": 81.78, "beta": 82.29, "gamma": 83.02}, "sites": [["Sc", "1a", 0, 0, 0], ["Zr", "1a", 0.3297, 0.3428, 0.3216], ["Mn", "1a", 0.0171, 0.509, 0.0087], ["Mn", "1a", 0.0266, 0.0203, 0.4773], ["Mn", "1a", 0.1591, 0.664, 0.6525], ["Mn", "1a", 0.3139, 0.3197, 0.7891], ["Mn", "1a", 0.3258, 0.793, 0.3122], ["Mn", "1a", 0.3564, 0.6741, 0.9579], ["Mn", "1a", 0.3599, 0.9622, 0.6564], ["Mn", "1a", 0.5107, 0.025, 0.0035], ["Mn", "1a", 0.5754, 0.5553, 0.5586], ["Mn", "1a", 0.6479, 0.9646, 0.3582], ["Mn", "1a", 0.6538, 0.3725, 0.9629], ["Mn", "1a", 0.6683, 0.1578, 0.6614], ["Mn", "1a", 0.6765, 0.6648, 0.1442], ["Mn", "1a", 0.7629, 0.7698, 0.7465], ["Mn", "1a", 0.8158, 0.3069, 0.3115], ["Mn", "1a", 0.9475, 0.6556, 0.3717], ["Mn", "1a", 0.9585, 0.3507, 0.6696]], "relaxed_in": "r²SCAN", "starting_structure": "a calculated one from the Alexandria database"}, "values": {"magnetic_order": "antiferromagnetic", "kind_of_order_is_decided_in_this_method": true, "net_moment_μB_per_formula_unit": 0.0, "site_moments_μB": {"Sc": [0.07, -0.07], "Zr": [0.08, -0.08], "Mn9": [3.58, -3.58], "Mn14": [3.73, -3.73], "Mn15": [3.38, -3.38], "Mn5": [3.47, -3.47], "Mn4": [3.48, -3.48], "Mn8": [3.57, -3.57], "Mn1": [3.59, -3.59], "Mn2": [3.6, -3.6], "Mn3": [3.29, -3.29], "Mn12": [3.1, -3.1], "Mn13": [3.14, -3.14], "Mn10": [3.59, -3.59], "Mn6": [3.62, -3.62], "Mn17": [3.49, -3.49], "Mn11": [3.54, -3.54], "Mn7": [3.52, -3.52], "Mn16": [3.44, -3.44]}, "list_of_orders": [{"order": "the ground state's order (spins opposed in 5/7 of the Mn–Mn pairs at 2.53 Å, 2/3 at 2.55 Å, 5/9 at 2.57 Å, all at 2.61 Å, 8/9 at 2.65 Å and half at 2.69 Å)", "energy_meV_per_magnetic_atom": -273}, {"order": "spins opposed in 5/7 of the Mn–Mn pairs at 2.53 Å, 2/3 at 2.55 Å, 5/9 at 2.57 Å, all at 2.61 Å, 2/3 at 2.65 Å and half at 2.69 Å", "energy_meV_per_magnetic_atom": -258}, {"order": "spins opposed in all of the Mn–Mn pairs at 2.53 Å, all at 2.55 Å, 1/3 at 2.57 Å, all at 2.61 Å, 2/3 at 2.65 Å and half at 2.69 Å", "energy_meV_per_magnetic_atom": -248}, {"order": "spins opposed in all of the Mn–Mn pairs at 2.53 Å, all at 2.55 Å, 2/3 at 2.57 Å, all at 2.61 Å, 2/3 at 2.65 Å and none at 2.69 Å", "energy_meV_per_magnetic_atom": -244}, {"order": "parallel spins on Mn with Sc and Zr opposed", "energy_meV_per_magnetic_atom": 0}]}, "ground_state": {"method": "r²SCAN", "program": "dft", "energy_above_hull_meV_per_atom": 69}, "notes_on_the_results": {"notes": ["By their coarse meshes of k-points, the list's energies can be several meV off.", "The crystal's relaxation began in space group R3m with 19 atoms in the primitive cell, and didn't keep that symmetry.", "Spins are opposed in all of the Mn12–Mn17 pairs at 2.46 Å and in all of the Mn15–Mn2 pairs at 2.46 Å.", "This is the lowest state found from 85 collinear starts. The list's distances and energies, per Mn, are from rougher runs with fewer k-points, on one structure from earlier in the search, far from the final one. With the two compared states relaxed and with the full k-points, this state lies 38 meV per Mn below the state that parallel spins led to. Some spins of a parallel start turned over by themselves, so there is no relaxed parallel state to compare with. The list leaves out further states, from −237 up.", "By our own fit to the orders' energies, the couplings compete. So a non-collinear order, which this search leaves out, may be lower."]}}